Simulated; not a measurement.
{"material": "amorphous Ge₃₇Se₆₃", "family": "infrared chalcogenide glasses", "design": {"base": "Ge", "second": "Se", "second_percent": 63, "third": null, "third_percent": 0, "fourth": null, "fourth_percent": 0}, "nominal_atomic_percent": {"Ge": 37.0, "Se": 63.0}, "method": "One cell of this glass, which learned potentials quenched from the melt and DFT then relaxed. One cell's values scatter about the glass's. The melts were cooled under a load, which was chosen to bring six trial glasses near their measured densities. So fast a quench leaves more disorder than a real glass has, and the composition may really crystallise or unmix. VASP then calculated the cells in r²SCAN+rVV10 at one k-point, without spin. A cell counts as relaxed if no force is over 0.15 eV/Å. A learned potential proposes how the ions follow a strain or a field, and directions in which it slides are pinned. That can leave one cell's modulus a fifth too high. The moduli are Voigt's averages, an upper bound. Neighbours are counted within 0.4 Å of the sum of their covalent radii but not across four-membered rings, and their means are over the atoms. The mean bond length averages each kind of bond's median. The formation energy is from the elements' crystals and molecules, whose runs had their own cutoff and k-meshes, with no correction. The electrons' responses are plain r²SCAN's. The spectrum is of independent electrons on a finer mesh, with the empty bands raised by HSE06's shift. Tauc's line is fitted where α is 100,000 to 400,000 per cm. The index is at 1550 nm, from that spectrum alone. The index leaves out the defects' absorption, below the Tauc gap or under 0.25 eV in r²SCAN. A nearly gapless cell's index can be a fifth from the others'.", "check_against_measurements": {"summary": "Against measurements on chalcogenide films and glasses, this method's mean error, and its root-mean-square error in a change, were: density 3% low and 4% (32 cases, and 1 with no value); Young's modulus 14% low and 20% (32 cases); index 7% high and 11% (18 cases); dielectric constant κ 4% high and 24% (8 cases, and 2 with no value); Tauc gap 22% low and 29% (27 cases). Over amorphous materials of all sorts, they were 1% high and 2% for 50 bond lengths, and 1% high and 13% for 53 coordination numbers. Between like materials the Tauc gap did no better than predicting no change. There were too few cases to judge dielectric constant κ. No formation energy or thermal conductivity was compared.", "properties": {"density": {"bar": "met", "least_change_taken_as_resolved": "10%"}, "Young's modulus": {"bar": "missed, with an error in a change of 20%, against a bar of 13% and 44% for predicting no change", "least_change_taken_as_resolved": "22%"}, "refractive index": {"bar": "missed, with an error in a change of 11%, against a bar of 3.5% and 22% for predicting no change", "least_change_taken_as_resolved": "13%"}, "mean bond length": {"bar": "missed, with an error in a change of 2.7% among films, against a bar of 2% and 22% for predicting no change", "least_change_taken_as_resolved": "4%"}, "mean coordination number": {"bar": "missed, with an error in a change of 13% (15% among films), against a bar of 10% and 69% for predicting no change", "least_change_taken_as_resolved": "17%"}}, "failed": {"Tauc gap, between like materials": "an error in a change of 29%, against a bar of 9% and 24% for predicting no change"}}, "atoms_in_the_cell": {"Ge": 37, "Se": 63}, "density_g_per_cm3": 4.348, "youngs_modulus_gpa": 19.685, "mean_coordination": 2.72, "mean_bond_length_angstrom": 2.393, "formation_energy_ev_per_atom": -0.2, "bulk_modulus_gpa": 15.699, "shear_modulus_gpa": 7.624, "failures": [], "structure_from_the_learned_potential": {"cubic_cell_side_angstrom": 14.284, "positions_angstrom": {"Ge": [[12.931, 5.231, 13.31], [10.608, 8.234, 4.468], [8.611, 1.822, 6.635], [7.401, 6.284, 8.667], [1.747, 13.651, 9.705], [6.669, 2.941, 7.651], [7.609, 13.225, 6.526], [10.13, 9.382, 12.391], [1.806, 4.729, 11.709], [1.535, 6.968, 9.54], [13.058, 7.557, 6.94], [9.673, 12.804, 11.557], [13.224, 10.737, 5.297], [4.727, 8.302, 3.093], [7.553, 10.406, 4.24], [9.082, 4.206, 12.744], [12.967, 12.221, 2.282], [12.456, 0.738, 10.853], [12.994, 0.455, 7.598], [0.888, 10.583, 7.993], [4.492, 4.192, 9.736], [7.468, 3.141, 1.505], [4.46, 10.876, 0.377], [3.566, 2.418, 1.786], [9.862, 6.341, 11.441], [9.551, 1.776, 13.123], [10.758, 4.579, 2.63], [0.695, 11.011, 14.067], [0.113, 4.597, 4.862], [11.883, 2.041, 5.084], [2.538, 13.859, 1.352], [8.014, 10.56, 0.666], [4.204, 0.022, 7.865], [6.78, 10.568, 11.609], [12.82, 8.725, 0.143], [3.219, 5.639, 3.473], [5.108, 8.222, 9.362]], "Se": [[10.713, 8.055, 6.822], [7.713, 8.651, 12.533], [8.361, 8.196, 3.728], [1.923, 13.79, 7.328], [13.391, 10.095, 12.562], [3.232, 7.714, 8.014], [11.879, 1.289, 13.134], [2.053, 7.133, 11.832], [4.697, 10.243, 10.526], [2.763, 10.549, 13.048], [11.617, 2.032, 9.099], [2.417, 7.86, 3.049], [5.899, 6.289, 10.594], [3.763, 12.05, 2.293], [2.57, 4.535, 1.456], [7.876, 12.084, 2.656], [0.045, 8.594, 5.243], [6.461, 5.167, 6.829], [9.555, 5.55, 9.137], [6.998, 4.476, 13.895], [8.831, 0.04, 8.21], [11.46, 14.141, 5.684], [3.601, 1.045, 14.113], [8.38, 0.483, 11.543], [10.521, 8.507, 0.428], [14.104, 2.227, 5.847], [11.304, 10.473, 3.887], [2.529, 4.746, 5.504], [5.656, 2.483, 2.928], [11.956, 6.51, 3.44], [10.804, 4.905, 0.196], [13.357, 5.268, 7.042], [6.601, 2.885, 9.998], [2.193, 1.025, 3.178], [5.496, 8.807, 0.892], [7.859, 0.539, 4.779], [5.547, 6.128, 3.492], [0.279, 12.327, 4.156], [12.011, 2.602, 2.752], [7.041, 8.55, 8.047], [13.915, 8.445, 9.08], [8.741, 1.207, 1.024], [12.819, 11.362, 7.504], [12.22, 5.658, 11.148], [8.506, 4.482, 3.236], [6.243, 12.08, 13.498], [8.358, 11.461, 10.082], [1.024, 4.661, 9.445], [14.089, 6.753, 0.4], [14.129, 9.953, 1.793], [10.022, 11.706, 13.631], [10.333, 3.432, 6.28], [8.632, 11.111, 6.228], [0.375, 13.326, 0.35], [0.309, 3.556, 13.191], [11.816, 12.74, 10.529], [4.586, 2.09, 6.806], [5.435, 12.46, 7.051], [0.981, 11.524, 10.298], [3.828, 3.662, 12.073], [3.997, 14.268, 10.238], [0.569, 1.018, 10.955], [5.223, 9.965, 4.694]]}}, "structure_relaxed_by_dft": {"cubic_cell_side_angstrom": 14.303, "positions_angstrom": {"Ge": [[12.882, 5.321, 13.355], [10.624, 8.262, 4.408], [8.64, 1.837, 6.682], [7.406, 6.269, 8.675], [1.749, 13.634, 9.727], [6.679, 2.937, 7.679], [7.603, 13.231, 6.532], [10.279, 9.573, 12.482], [1.71, 4.745, 11.691], [1.492, 6.995, 9.518], [13.079, 7.607, 6.876], [9.654, 12.848, 11.558], [13.183, 10.818, 5.274], [4.748, 8.279, 3.099], [7.541, 10.417, 4.254], [9.105, 4.047, 12.779], [13.001, 12.197, 2.235], [12.471, 0.706, 10.923], [13.048, 0.479, 7.665], [0.847, 10.595, 7.954], [4.413, 4.187, 9.711], [7.512, 3.058, 1.549], [4.485, 10.905, 0.408], [3.634, 2.405, 1.726], [9.69, 6.282, 11.503], [9.591, 1.68, 13.264], [10.767, 4.569, 2.607], [0.741, 11.059, 14.09], [0.188, 4.559, 4.795], [11.89, 2.076, 5.121], [2.562, 13.866, 1.346], [7.977, 10.639, 0.714], [4.217, 14.286, 7.883], [6.835, 10.551, 11.673], [12.921, 8.729, 0.183], [3.289, 5.569, 3.374], [5.125, 8.226, 9.404]], "Se": [[10.732, 8.135, 6.772], [7.872, 8.658, 12.543], [8.384, 8.237, 3.645], [1.922, 13.836, 7.349], [13.458, 10.1, 12.603], [3.223, 7.784, 8.04], [11.92, 1.194, 13.228], [1.986, 7.158, 11.819], [4.742, 10.237, 10.586], [2.806, 10.646, 13.058], [11.63, 2.021, 9.18], [2.446, 7.79, 3.011], [5.886, 6.264, 10.602], [3.713, 12.023, 2.329], [2.686, 4.521, 1.315], [7.723, 12.147, 2.689], [0.038, 8.7, 5.204], [6.427, 5.168, 6.845], [9.571, 5.553, 9.16], [7.025, 4.356, 13.939], [8.781, 0.033, 8.253], [11.51, 14.184, 5.751], [3.671, 0.98, 14.106], [8.394, 0.516, 11.6], [10.63, 8.58, 0.474], [14.137, 2.247, 5.835], [11.302, 10.51, 3.802], [2.626, 4.6, 5.383], [5.668, 2.446, 2.961], [11.96, 6.48, 3.472], [10.746, 5.008, 0.202], [13.406, 5.322, 6.939], [6.556, 2.915, 10.028], [2.198, 1.069, 3.126], [5.521, 8.825, 0.901], [7.889, 0.554, 4.818], [5.606, 6.102, 3.421], [0.222, 12.421, 4.154], [12.055, 2.614, 2.779], [7.047, 8.542, 8.063], [13.897, 8.483, 9.039], [8.779, 1.094, 1.135], [12.78, 11.432, 7.488], [12.162, 6.076, 11.279], [8.529, 4.422, 3.27], [6.296, 12.108, 13.567], [8.355, 11.48, 10.104], [0.935, 4.692, 9.425], [14.143, 6.729, 0.453], [14.268, 9.968, 1.801], [9.978, 11.832, 13.69], [10.362, 3.462, 6.349], [8.663, 11.133, 6.214], [0.393, 13.377, 0.34], [0.156, 3.58, 13.125], [11.815, 12.726, 10.571], [4.627, 2.034, 6.797], [5.427, 12.437, 7.033], [0.972, 11.502, 10.28], [3.722, 3.628, 12.023], [4.01, 14.252, 10.256], [0.581, 0.972, 10.986], [5.215, 9.917, 4.727]]}}, "run_times": ["melt and quench on a learned NEP in LAMMPS, and an anneal on PET-MAD-S 1.6, 6 runs (100 atoms): 695 to 2,226 s each on 4 vCPUs (AMD EPYC, Intel Xeon).", "r²SCAN+rVV10 relaxation in VASP, 6 runs (100 atoms): 314 to 1,450 s each on 16 vCPUs (AMD EPYC, Intel Xeon).", "r²SCAN response to a field in VASP, 4 runs (100 atoms): 1,008 to 1,135 s each on 16 vCPUs (Intel Xeon).", "r²SCAN+rVV10 force constants in VASP, 4 runs (100 atoms): 441 to 494 s each on 16 vCPUs (AMD EPYC, Intel Xeon).", "r²SCAN+rVV10 elastic constants in VASP, 6 runs (100 atoms): 695 to 1,020 s each on 16 vCPUs (AMD EPYC, Intel Xeon).", "HSE06 levels in VASP, 4 runs (100 atoms): 159 to 249 s each on 16 vCPUs (AMD EPYC, Intel Xeon).", "r²SCAN optical spectrum in VASP, 4 runs (100 atoms): 367 to 663 s each on 16 vCPUs (AMD EPYC, Intel Xeon)."]}